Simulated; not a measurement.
{"formula": "C20H20N6O8Zn", "space_group": "P-1", "property": "relaxed structure and formation energy", "method": {"name": "r²SCAN+rVV10", "program": "dft", "known_error": "On molecular and organic crystals with hydrogen in our tests, none with a Hubbard U, it put 14 formation energies 0.1 eV per atom below their measured enthalpies, and made volumes 5% too small, on average. Its competing phases and elements may have used any of our builds. Put on one zero, their energies agreed within 0.13 meV per atom in nine of ten, but about one magnetic run in fifty ended in another state."}, "notes": ["The hull is built from a list of measured and predicted phases of these elements, in the same method. Most of those were relaxed by a learned potential and then loosely by DFT, which in a few left the potential's cell as it was.", "The formation energy leaves out zero-point energy, which matters with so much hydrogen.", "The cohesive energy is relative to free atoms, and not to free molecules.", "An organic compound can lie far above the hull and still keep, since its bonds change only over high barriers.", "The groups are judged by their atoms' distances, and leave out bonds to metals.", "A label such as C1 counts that element's sites, in the structure's order.", "The formation energy is relative to hcp Zn, graphite, O₂ molecules, N₂ molecules and H₂ molecules.", "Our list of phases has no other structure of this formula, so none was compared.", "In a crystal of molecules, the gap in r²SCAN+rVV10 was typically 35 to 45% narrower than by G₀W₀ in our tests."], "values": {"formation_energy_eV_per_atom": -0.374, "energy_above_hull_meV_per_atom": 184, "cohesive_energy_eV_per_atom": 5.0, "band_gap_eV": 2.84, "gap_is_direct": false, "least_direct_gap_eV": 2.9, "density_g_per_cm3": 1.86, "volume_Å3_per_atom": 8.71, "magnetic_order": "none", "covalent_groups_of_non_metals_per_formula_unit": {"C10H6N3O2": 2, "H2O": 4}, "dimensions_of_bonding": 0, "is_polar": false, "nearest_neighbours_Å": {"O–H": 0.98, "C–H": 1.08, "C–O": 1.26, "C–N": 1.33, "C–C": 1.38, "Zn–O": 2.09}, "neighbours": {"Zn": "4 O (2 at 2.09 and 2 at 2.15 Å) and 2 N at 2.12 Å [ZnO₄N₂ octahedron, angles 86 to 94°]", "C1, C3, C7 and C8": "1 H at 1.08 to 1.09 Å, 1 N at 1.33 to 1.34 Å and 1 C at 1.38 to 1.39 Å (N–C–C 122 to 123°)", "C2 and C10": "1 H at 1.08 Å and 2 C at 1.38 to 1.40 Å (C–C–C 119°)", "C4": "2 O at 1.26 Å (126° apart) and 1 C at 1.50 Å", "C5 and C6": "3 C at 1.39 to 1.50 Å", "C9": "2 N at 1.34 Å (126° apart) and 1 C at 1.48 Å", "O1 and O4": "1 C at 1.26 Å", "O2 and O3": "2 H at 0.98 to 1.00 Å (105 to 107° apart) and 1 Zn at 2.09 to 2.15 Å", "N1": "2 C at 1.34 Å (118° apart) and 1 Zn at 2.12 Å", "N2 and N3": "2 C at 1.33 to 1.34 Å (116 to 117° apart)", "H1, H2, H3, H7, H8 and H10": "1 C at 1.08 to 1.09 Å", "H4, H5 and H9": "1 O at 0.98 Å, facing 1 O at 1.77 to 1.80 Å (O–H···O 169 to 175°)", "H6": "1 O at 1.00 Å, facing 1 O at 1.62 Å (O–H···O 176°)"}, "lowest_mixture_of_other_formulas": [{"formula": "NH4CH2O2N", "space_group": "Ibam", "share_of_atoms": 0.5, "formation_energy_eV_per_atom": -0.731, "structure_is_from": "the Materials Project"}, {"formula": "C", "share_of_atoms": 0.309}, {"formula": "(NH4)2CO3·H2O", "space_group": "Pnma", "share_of_atoms": 0.154, "formation_energy_eV_per_atom": -0.855, "structure_is_from": "OQMD"}, {"formula": "ZnO", "space_group": "P6_3mc", "share_of_atoms": 0.036, "formation_energy_eV_per_atom": -1.665, "structure_is_from": "the Materials Project"}], "energy_above_that_mixture_meV_per_atom": 184}, "structure": {"cell": {"a": 6.204, "b": 6.762, "c": 12.774, "alpha": 100.28, "beta": 92.47, "gamma": 113.64}, "sites": [["Zn", "1a", 0, 0, 0], ["C", "2i", 0.0348, 0.1084, 0.2419], ["C", "2i", 0.1303, 0.1495, 0.3475], ["C", "2i", 0.1885, 0.6779, 0.4054], ["C", "2i", 0.2122, 0.6582, 0.2062], ["C", "2i", 0.318, 0.6872, 0.3185], ["C", "2i", 0.3742, 0.2152, 0.3706], ["C", "2i", 0.401, 0.202, 0.1831], ["C", "2i", 0.4447, 0.2711, 0.6579], ["C", "2i", 0.4841, 0.2513, 0.4812], ["C", "2i", 0.4886, 0.7539, 0.7136], ["O", "2i", 0.0111, 0.4256, 0.8138], ["O", "2i", 0.1989, 0.8131, 0.9693], ["O", "2i", 0.2509, 0.2815, 0.9497], ["O", "2i", 0.3557, 0.7226, 0.1399], ["N", "2i", 0.166, 0.1297, 0.1605], ["N", "2i", 0.286, 0.7095, 0.5053], ["N", "2i", 0.3445, 0.2407, 0.5589], ["H", "2i", 0.0026, 0.6483, 0.3947], ["H", "2i", 0.0172, 0.1284, 0.4106], ["H", "2i", 0.1542, 0.9468, 0.7802], ["H", "2i", 0.114, 0.6735, 0.917], ["H", "2i", 0.1675, 0.339, 0.9049], ["H", "2i", 0.2527, 0.7717, 0.0336], ["H", "2i", 0.298, 0.6959, 0.699], ["H", "2i", 0.333, 0.2659, 0.7215], ["H", "2i", 0.3912, 0.2862, 0.9162], ["H", "2i", 0.5019, 0.2183, 0.1156]], "relaxed_in": "r²SCAN+rVV10", "before_relaxation": {"source": "a measured one from the Crystallography Open Database", "space_group": "P-1", "cell": {"a": 6.276, "b": 6.921, "c": 12.781, "alpha": 99.68, "beta": 92.64, "gamma": 112.64}, "sites": [["Zn", "1a", 0, 0, 0], ["C", "2i", 0.0418, 0.1047, 0.244], ["C", "2i", 0.1386, 0.1481, 0.3491], ["C", "2i", 0.1861, 0.6736, 0.4046], ["C", "2i", 0.205, 0.6505, 0.2048], ["C", "2i", 0.3129, 0.682, 0.3177], ["C", "2i", 0.3782, 0.2137, 0.3714], ["C", "2i", 0.3995, 0.1916, 0.1833], ["C", "2i", 0.4536, 0.2753, 0.6594], ["C", "2i", 0.4895, 0.2521, 0.4823], ["C", "2i", 0.4893, 0.7606, 0.7138], ["O", "2i", 0.0133, 0.43, 0.8138], ["O", "2i", 0.1899, 0.8103, 0.9684], ["O", "2i", 0.2499, 0.2665, 0.9464], ["O", "2i", 0.3443, 0.7099, 0.1375], ["N", "2i", 0.1681, 0.1214, 0.161], ["N", "2i", 0.2835, 0.7072, 0.5051], ["N", "2i", 0.3511, 0.2432, 0.5604], ["H", "2i", 0.0249, 0.6429, 0.3922], ["H", "2i", 0.043, 0.1334, 0.4053], ["H", "2i", 0.1216, 0.939, 0.7704], ["H", "2i", 0.129, 0.697, 0.9233], ["H", "2i", 0.184, 0.334, 0.92], ["H", "2i", 0.238, 0.773, 0.019], ["H", "2i", 0.3249, 0.711, 0.7015], ["H", "2i", 0.362, 0.2685, 0.7169], ["H", "2i", 0.365, 0.265, 0.918], ["H", "2i", 0.4914, 0.2094, 0.1259]]}}, "measured": ["Measured at 150 K: a = 6.276 Å, b = 6.921 Å, c = 12.781 Å, α = 99.68°, β = 92.64° and γ = 112.64° (Sen et al., Acta Crystallographica E, 2012; COD 2236465). The relaxed volume is 4.4% smaller. In the measured cell, the relaxed fractional coordinates put every atom but H within 0.11 Å of its measured place, and every H within 0.23 Å. A measured place of H is often rough, above all where it was found with X-rays, which hardly see H and put it too near the atom that it is bonded to."], "notes_on_the_results": {"notes": ["DFT reaches this structure both by itself and after a learned potential has taken the relaxation's first steps. No distortion of lower symmetry was looked for, except any that an order of spins or orbitals brings, so the crystal may be unstable against one.", "The strongest bonds, judged by their lengths, form separate ZnC₂₀O₈N₆H₂₀ groups, and the shortest contact between those is O–H at 1.62 Å. Between atoms other than H it is O–O at 2.62 Å.", "No moments survive from a start with parallel spins.", "The band gap is indirect, from a point near k = (0.48, −0.33, 0.32) to the zone-boundary point k = (0, 0, 0.5). The least direct gap lies at Γ. Here k is in the reciprocal axes of the conventional cell."]}, "run_times": {"relaxation_and_ground_state": ["The learned potential PET-MAD, first guess at the structure, which DFT may not use (55 atoms): 37 s on 4 vCPUs (AMD EPYC).", "r²SCAN+rVV10 single point, 2 runs (55 atoms, 18 k-points, spin-polarised): 14 s each on 16 vCPUs (Intel Xeon).", "r²SCAN+rVV10 relaxation, 4 runs (55 atoms): from 7 s (24 k-points, 2 steps) to 69 s (18 k-points, 13 steps) on 16 vCPUs, summing to 1.9 min.", "r²SCAN+rVV10 single point with band energies, 3 runs (55 atoms, 24 k-points): from 16 s (bands at 15 k-points) to 33 s (bands at 68 k-points) on 16 vCPUs, summing to 74 s.", "Together these used 61 vCPU-minutes."]}}